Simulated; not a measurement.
{"formula": "ZnAlAsS", "space_group": "R3m", "property": "orbital make-up of the electronic states", "method": {"name": "r²SCAN, with Löwdin's projections of the states", "program": "our DFT code", "known_error": "In our tests on 61 crystals, our DFT code and VASP agreed within 0.05 eV on a centre and 1 point on a share nine times in ten, but another choice of orbitals often changes a share by 10 to 60% of itself, and typically moves a centre by 0.1 eV, or by 0.3 for an early metal's d and 0.7 for a metal's p."}, "notes": ["Our DFT code projects the states on free atoms' orbitals, made orthogonal by Löwdin's method, and our own script averages over energy, so counts and shares are approximate.", "A shell's centre is the mean energy of the middle 80% of its filled states, over all its element's atoms, and its marks are the means around their 10% and 90% points. Its count includes its share of the bonds, so a formally empty shell has one too.", "In our tests against measurement (in arXiv:1505.05245 and arXiv:2007.11150), r²SCAN put the d states of Zn and Cd 1.6 to 3.2 eV too high.", "Energies are from the valence-band top, and states are counted down to −17 eV. A shell may have gaps between its marks, so its centre is a mean and needn't be a level. Weight in a distant band can pull a mark far out, and the centre too.", "The shares of the highest filled and the lowest empty state are means over any states that are degenerate with them. Those within 0.3 eV can differ, since a flatter band nearby can outweigh that state.", "The remaining notes are on the crystal's structure and ground state.", "The gap in r²SCAN is typically 20 to 30% too narrow, by our tests."], "caution": "Some of these results are doubtful; see the notes after them.", "values": {"filled_shells": {"Zn 3d": {"electrons_per_atom": 10.0, "centre_eV": -6.85, "lower_mark_eV": -7.1, "upper_mark_eV": -6.3}, "Al 3p": {"electrons_per_atom": 1.7, "centre_eV": null, "lower_mark_eV": null, "upper_mark_eV": -1.1}, "As 4s": {"electrons_per_atom": 1.5, "centre_eV": -10.59, "lower_mark_eV": -11.3, "upper_mark_eV": -6.9}, "As 4p": {"electrons_per_atom": 4.1, "centre_eV": -2.26, "lower_mark_eV": -5.2, "upper_mark_eV": -0.8}, "S 3p": {"electrons_per_atom": 5.1, "centre_eV": -3.54, "lower_mark_eV": -6.0, "upper_mark_eV": -1.6}}, "shares_within_0.3_eV_of_the_valence_band_top_percent": {"As 4p": 77, "Al 3p": 13, "S 3p": 6, "Zn 3d": 1, "the rest": 2}, "shares_within_0.3_eV_of_the_conduction_band_bottom_percent": {"Al 3p": 10, "S 3p": 4, "As 4p": 3, "As 4s": 3, "the rest": 80}, "shares_of_the_highest_filled_state_percent": {"As 4p": 79, "Al 3p": 11, "S 3p": 7, "Zn 3d": 1, "the rest": 2}, "shares_of_the_lowest_empty_state_percent": {"Al 3p": 9, "As 4s": 4, "As 4p": 1, "S 3p": 1, "the rest": 85}}, "structure": {"cell": {"a": 3.932, "c": 19.067}, "sites": [["Zn", "3a", 0, 0, 0], ["Al", "3a", 0, 0, 0.4972], ["As", "3a", 0, 0, 0.8733], ["S", "3a", 0, 0, 0.3762]], "relaxed_in": "r²SCAN", "starting_structure": "a calculated one from the Alexandria database"}, "ground_state": {"method": "r²SCAN", "program": "our DFT code", "energy_above_hull_meV_per_atom": 3, "magnetic_order": "none"}, "notes_on_the_results": {"notes": ["Part of Al 3p lies far down, among the s bands, which pull its lower mark down to −12.0 eV, and can pull its centre too, which comes out at −5.09 eV, so neither is given as a value.", "The rest of the states lies in shells that aren't named, such as most elements' outer s, or in no orbital, as between the atoms. At the conduction-band bottom it is so large that the named shells are a poor description. Most metals' empty p shells aren't projected on, so their neighbours' counts and shares take in part of that weight."]}, "run_times": {"this_property": ["Our DFT code, r²SCAN single point with density of states (4 atoms, 8×8×8 k-mesh, 17×17×17 k-mesh for the density of states): 16 s on 4 vCPUs (AMD EPYC)."]}}